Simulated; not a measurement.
{"formula": "VSi2", "space_group": "P6_422", "property": "optical response and colour of a metal", "method": {"name": "r²SCAN", "program": "dft", "known_error": "In our tests on 21 metals, its reflectance near 633 nm missed the measured one by 4 percentage points in the median, but by 19 to 28 in copper, TiN and AuAl₂, and in an earlier test by 38 in VN."}, "notes": ["The spectrum is that of independent particles, without local fields or spin–orbit coupling. The free electrons' damping isn't calculated, but taken as 0.1 eV. The transitions between bands are smeared by 0.1 eV, and their lifetimes, which would smooth peaks and dips, are left out.", "A reflectance is a flat surface's at normal incidence, and the colour is that of its mirror reflection in daylight. They and ε are means over polarisations. The film is free-standing and has that mean ε, and the sunlight is AM1.5G. The sphere is far smaller than the wavelength, and a value for a range is a mean over photon energy.", "These are the figures of the magnetic order that is given, and can change much with that order. The plasma energy and colour can be far off if the moments are false.", "The lowest plasmon is taken as the first energy at which ε₁ rises through zero with an ε₂ under 2, or under 5 if that zero is sharp. The strongest peak of energy loss can lie far higher. Over 8 eV ε₁ often grazes zero, so the plasmon can be many eV wide, and another zero could have counted. Its energy hasn't been tested against measurement."], "caution": "The crystal's structure or ground state is in some doubt; see the notes after the results.", "structure": {"cell": {"a": 4.53, "c": 6.325}, "sites": [["V", "3c", 0.5, 0, 0], ["Si", "6i", 0.1626, 0.3252, 0]], "relaxed_in": "r²SCAN", "starting_structure": "a measured one from the Crystallography Open Database"}, "values": {"unscreened_plasma_energy_of_free_electrons_eV": 2.82, "least_unscreened_plasma_energy_over_polarisations_eV": 2.38, "polarisation_of_plasmon_and_onset": "along c", "lowest_plasmon_eV": 21.25, "interband_onset_eV": null, "reflectance_percent": {"450 nm": 44, "550 nm": 50, "633 nm": 51, "650 nm": 52}, "permittivity_at_633_nm": {"ε1": 13, "ε2": 23}, "interband_ε2": {"0.5 eV": 29, "0.75 eV": 16, "1 eV": 14, "1.25 eV": 13, "1.5 eV": 19, "2 eV": 23, "3 eV": 14, "5 eV": 27}, "colour_CIELAB": {"L*": 76, "a*": 0, "b*": 5, "C*": 5}, "sunlight_absorbed_by_an_opaque_piece_percent": 51, "daylight_through_a_10_nm_film_percent": 21, "width_of_hyperbolic_range_eV": 0.0, "absorption_of_a_small_sphere_in_water_um2_per_um3": {"400 to 700 nm": 9.1, "700 to 1350 nm": 3.0}, "mean_interband_ε2_from_800_to_2500_nm": 16}, "measured": ["The measured plasma energy is 2.75 eV, from optical constants (quoted by Blaber et al., arXiv:1001.4867, 2010).", "Measured: plasma energy 2.7 eV (optical).", "Measured: plasma energy 2.75 eV (optical)."], "ground_state": {"method": "r²SCAN", "program": "dft", "energy_above_hull_meV_per_atom": 0, "magnetic_order": "ferromagnetic", "kind_of_order_is_decided_in_this_method": false}, "notes_on_the_results": {"notes": ["The free electrons' plasma energy is 2.82 eV (2.4 across c and 3.5 along c). The plasmon is given for light polarised along c, where the crystal conducts best. That polarisation's ε₁ first rises through zero at 0.70 eV, but with an ε₂ of 16 that is too damped to count as a plasmon. The lowest zero that is sharp, or has little loss, is the plasmon at 21.25 eV.", "Up to 8 eV, the mean ε₂ of the transitions between bands has local peaks of 24 at 1.8 eV and 29 at 4.8 eV. For light polarised along c, the ε₂ of the transitions between bands is already over 1 at 0.3 eV, the lowest energy that is looked at, so no onset is given. A clear window, in which it stays under 1 just above the plasmon, is looked for only where the plasmon lies under 5 eV.", "At 633 nm, depending on the polarisation, it reflects 53% across c and 47% along c, a contrast of 6 points.", "The absorption of a small sphere of it in water has no strong, clear peak between 0.5 and 5 eV, but rises to 19 μm² per μm³ by 5 eV. The sphere's plasmon needs ε₁ near −3.5 and a small ε₂.", "From 4.96 eV to 5.15 eV, ε₁ is negative for one polarisation and positive for another. But to count as hyperbolic it has to be larger in size than ε₂ in both, and no such range is 0.05 eV wide. Within that stretch it comes nearest at 5.09 eV, where ε is 1.2 + 28i across c and −0.81 + 23i along c.", "The remaining notes are on the crystal's structure and ground state.", "The magnetic order is undecided, since the lowest states are too close to rank with confidence. DFT often gives a metal weak moments that the real one lacks, so this one's may not be real."]}, "run_times": {"this_property": ["r²SCAN single point with independent-particle optics (9 atoms, 968 k-points, 52 empty bands, spin-polarised): 41 min on 4 vCPUs (Intel Xeon)."]}}